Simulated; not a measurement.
{"formula": "RbFePuS3", "space_group": "P2_1/m", "property": "magnetic ground state among collinear orders", "method": {"name": "r²SCAN+rVV10", "program": "dft", "known_error": "On compounds of Ce, Yb and the actinides in our tests, it told rightly whether a magnet has a net moment or is an antiferromagnet in 29 of 41, and gave moments to 30 of 43 that have no magnetic order."}, "notes": ["The moments are spins alone, and a site's is that within a sphere whose radius is about 0.4 of its atom's shortest bond.", "A label such as S1 counts that element's sites, in the structure's order.", "The values with spin–orbit coupling rest on a further run, with no atom moved and the spins started along c. All the others leave it out. A small change in an actinide's spin doesn't show that the coupling matters little.", "The polarisation is averaged over about 0.1 eV.", "A partly filled 5f shell has several states in r²SCAN, and a calculation can end in one that is up to 0.1 eV per atom above the lowest, with another gap and another ranking of the magnetic orders.", "The moments on plutonium are the spins alone, without the orbital moment, which opposes the spin and is usually as large or larger. The real moments on plutonium, and their order, may be quite different, or they may vanish. With five 5f electrons plutonium's real moment is about 1 μB at most, and with six it is zero, so a larger spin here doesn't mean a larger real moment.", "The fillings of the 5f orbitals in these states weren't compared, so some of the difference between them may not be a coupling of the spins.", "r²SCAN+rVV10 can give a metal moments that are too large, or that the real one lacks, and can choose the wrong order.", "r²SCAN puts the magnetic metals Cr, Fe and Co too low in energy beside many of their compounds, so this crystal's energy above the hull may be too high."], "caution": "Some of these results are doubtful; see the notes after them.", "values": {"magnetic_order": "ferrimagnetic", "kind_of_order_is_decided_in_this_method": false, "net_moment_μB_per_formula_unit": 1.0, "magnetisation_T": 0.072, "site_moments_μB": {"Fe": -3.23, "Pu": 4.59, "S1": -0.12, "S2": -0.09, "S3": -0.16}, "spin_polarisation_at_fermi_level_percent": 100, "whole_band_gap_of_the_insulating_spin_eV": 2.7, "with_spin_orbit": {"sizes_of_spin_moments_μB": {"Fe": 3.22, "Pu": 4.39, "S": 0.12}, "net_spin_moment_μB_per_formula_unit": 0.86}, "without_it_on_the_same_k_points": {"sizes_of_spin_moments_μB": {"Fe": 3.23, "Pu": 4.59, "S": 0.13}, "net_spin_moment_μB_per_formula_unit": 1.0}, "list_of_orders": [{"order": "spins opposed in none of the Fe–Fe pairs at 2.70 Å, all of the Fe–Pu pairs at 3.48 Å, none of the Pu–Pu pairs at 4.02 Å and none of the Fe–Pu pairs at 7.27 Å", "energy_meV_per_magnetic_atom": -79}, {"order": "the ground state's order (spins opposed in none of the Fe–Fe pairs at 2.70 Å, all of the Fe–Pu pairs at 3.48 Å, none of the Pu–Pu pairs at 4.02 Å and all of the Fe–Pu pairs at 7.27 Å)", "energy_meV_per_magnetic_atom": -79}, {"order": "spins opposed in none of the Fe–Fe pairs at 2.70 Å, all of the Fe–Pu pairs at 3.48 Å, half of the Pu–Pu pairs at 4.02 Å and none of the Fe–Pu pairs at 7.27 Å", "energy_meV_per_magnetic_atom": -72}, {"order": "spins opposed in all of the Fe–Fe pairs at 2.70 Å, all of the Fe–Pu pairs at 3.48 Å, none of the Pu–Pu pairs at 4.02 Å and none of the Fe–Pu pairs at 7.27 Å", "energy_meV_per_magnetic_atom": -6.8}, {"order": "parallel spins", "energy_meV_per_magnetic_atom": 0}]}, "structure": {"cell": {"a": 9.122, "b": 3.982, "c": 9.297, "beta": 107.78}, "sites": [["Rb", "2e", 0.1988, 0.25, 0.2283], ["Fe", "2e", 0.0713, 0.25, 0.5884], ["Pu", "2e", 0.6666, 0.25, 0.1578], ["S", "2e", 0.1214, 0.25, 0.8446], ["S", "2e", 0.5422, 0.25, 0.8468], ["S", "2e", 0.8068, 0.25, 0.4731]], "relaxed_in": "r²SCAN+rVV10", "starting_structure": "a calculated one from the Alexandria database"}, "ground_state": {"method": "r²SCAN+rVV10", "program": "dft", "energy_above_hull_meV_per_atom": 37}, "notes_on_the_results": {"notes": ["By their coarse meshes of k-points, the list's energies can be several meV off.", "The magnetic order is undecided, since the lowest states are too close to rank with confidence. One of them has opposed spins and no net moment, and the values are for another. Spins are parallel out to 2.65 Å, and opposed in all of the Fe–Pu pairs at 3.44 Å and in none of the Fe–Fe pairs at 3.98 Å.", "No state is clearly lower than this one, of those found from 26 collinear starts. The list's distances and energies, per Fe or Pu atom, are from rougher runs with fewer k-points, on the structure relaxed from parallel spins. With the two compared states relaxed and with the full k-points, this state lies 89 meV per Fe or Pu atom below parallel spins. The list leaves out further states, from −71 up.", "It is a half-metal, with its gap in the minority spin. r²SCAN puts the filled 5f levels of plutonium too high and the empty ones too low, which can close a gap, and then makes its magnetic order and spin polarisation unreliable.", "The ground state's bands, in r²SCAN+rVV10, touch or overlap only slightly, and that functional can close a real gap.", "Spin–orbit coupling takes the ground state's density of states at the Fermi level from 0.12 to 0.15 per eV per atom."]}}